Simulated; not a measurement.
{"property": "formation energy and charge levels of a defect in a 2D semiconductor or insulator", "host": "monolayer PtSe₂ (1T)", "formula": "PtSe2", "defect": "Ca on a site of Pt", "symbol": "Ca_Pt", "series": ["Atoms on a site of Pt, in monolayer PtSe₂, with what is put in changing", "Monolayers with Ca on the site of a cation, with the host changing"], "method": "Plane-wave PAW DFT in our DFT code, on a free-standing monolayer that repeats only in its plane, with no symmetry and no vibrations. r²SCAN+rVV10 made 58 rough relaxations in a cell of 36 sites at one k-point, from different sites, remade bonds, random moves and net spins, and from the lowest neutral shapes among 120 relaxations in a learned potential. The search had no starts from the learned potential PET-MAD. In 3,051 other cases its starts gave a neutral form over 0.1 eV (4% of a typical gap) below the other first starts' in 1.0%, and such a form of another defect in 2.4%. That test covered only neutral states. r²SCAN+rVV10 relaxed the lowest few at each charge in the main cell of 75 sites at Γ, and HSE06, which has no dispersion here, relaxed the lowest few of those, and each charge's shape at the next. r²SCAN+rVV10 also tried HSE06's lowest. rev-vdW-DF2 relaxed only r²SCAN+rVV10's lowest, or failing that HSE06's. Each of these three functionals has its own lattice, which is held. Forces were brought under 0.025 eV/Å. The charges from −2 to +2 were tried. The screened hybrid is a single point on HSE06's structure. It is r²SCAN with a share of exact exchange that follows the sheet's calculated screening, from 6% at short range to 100% at long range. Spin–orbit coupling is only in the values that name it, which are single points with any moment along the normal. Each listed charge's lowest state in the main cell was tested by our DFT code's search for lower electronic states. A charged cell is corrected to a lone defect by our own form of the dielectric-slab correction (after Komsa and others, Phys. Rev. X 4, 031044), with r²SCAN+rVV10's static polarisabilities and the far atoms' potentials.", "lab_check_and_known_error": "This kind missed its lab check for levels, sites and ionisation energies, and passed it for the type of doping. The levels were measured by tunnelling in Mo and W dichalcogenides on substrates, while these sheets are free, and are themselves uncertain by 0.1 to 0.35 eV. With spin–orbit shifts added, HSE06's one-electron levels missed 21 measured depths by 0.30 eV on average (14% of the gap, against a mark of 10%), mostly by being shallower, and ordered 87% of clearly different pairs rightly. Its charge transition levels missed 12 by 0.29 eV (15%), the screened hybrid's by 0.27 (14%), and both ordered only 55% rightly. HSE06 had the measured type of doping in 24 of 26 cases, and the site, shape or spin in 10 of 14, some of them measured on thicker crystals, and two hosts' ionisation energies missed by 3% on average. Before doubtful measurements were set aside those were 25 of 29, 10 of 15 and, for three hosts, 6%. No formation energy was checked against a measurement. In r²SCAN+rVV10, and mostly in Mo and W dichalcogenides, a cell about twice as large moved formation energies and levels by 0.02 eV on average (under 1% of the mean energy or gap), though a shallow carrier's can move by 0.2. In that functional VASP repeated 49 formation energies to 0.02 eV on average (0.7% of their mean size), and 99 levels to under 0.01 eV (0.3% of the gap). In 59 cases from across this kind, a search with three times the starts found an HSE06 state that was over 0.1 eV lower (4% of a typical gap) at 10 of 195 charges, by up to 0.85 eV, though at none in a Mo or W dichalcogenide.", "definitions": "A defect counts as named while its guests stay near their sites and no other atom leaves its own by most of a bond. Other defects of the same atoms, such as swaps, weren't searched in full. Charge transition levels are thermodynamic, between the lowest shapes and spins found at each charge, and include the weakly screened energy of charging a sheet in vacuum. Of the band gaps, only the screened hybrid's and G₀W₀'s have that energy too, so a level just beyond another method's edge (a negative depth) can be inside a free sheet's gap. The screened hybrid's depths can be a few tenths of an eV too large, as its gap is mostly wider than G₀W₀'s and lacks spin–orbit coupling. A substrate or a dielectric would narrow the gap, and make donors and acceptors shallower. A carrier spreads over the cell if its mean weight on the outer half of the atoms is over 60% of that on all. A charge that is only such a carrier isn't counted, and a method that doesn't hold a charge has no value for its levels. A defect that is positive at mid-gap acts as a donor, and one that is negative as an acceptor, while a neutral one may still be a deep trap. There two charges are given where a level lies within 0.1 eV, and a neutral defect's spread carrier counts as given up. The screening length is 2π times the in-plane polarisability. One-electron levels are Kohn–Sham eigenvalues above that method's valence band, aligned by the far atoms with no charge correction. They're among the ten bands on either side of the last filled one, less those that spread over the cell. Without spin or spin–orbit coupling each holds two electrons. HSE06's solid reservoirs have r²SCAN+rVV10's cells, which are scaled to its own minimum unless they hold layers, chains or molecules. In a limit that is rich in one of the host's elements, the monolayer sets the other's, and no further compound is considered. A method in which the monolayer is unstable against its elements has no such limits. Heights count from the bent sheet, and nearest atoms are in Å from the defect's middle, with z along the normal. Moments are Hirshfeld's. A small v is a vacancy.", "notes": ["HSE06 suits metals poorly, so its formation energies that rest on metallic Pt are less sure, though the levels don't rest on that. In HSE06, r²SCAN+rVV10 and rev-vdW-DF2 that metal has a cohesion of about 4.9, 6.1 and 5.9 eV an atom.", "Ca_Pt(0) ended with other moments in r²SCAN+rVV10 with spin–orbit coupling than it started with.", "In HSE06 the level to the charge +2 lies well inside the valence band, and isn't listed."], "host_values": {"lattice_constants_Å": {"HSE06": [3.692], "r²SCAN+rVV10": [3.684], "rev-vdW-DF2": [3.719]}, "bonds_in_HSE06_Å": {"Pt–Se": [2.5]}, "band_gap_eV": {"HSE06": 1.98, "screened hybrid": 2.47, "r²SCAN+rVV10": 1.57, "rev-vdW-DF2": 1.3, "r²SCAN+rVV10 with spin–orbit coupling": 1.4, "G₀W₀ from r²SCAN, on HSE06's structure": 2.35}, "valence_band_from_the_vacuum_eV": {"HSE06": -6.13, "screened hybrid": -6.44, "r²SCAN+rVV10": -5.95, "rev-vdW-DF2": -5.86, "r²SCAN+rVV10 with spin–orbit coupling": -5.75}, "static_screening_length_in_r²SCAN+rVV10_Å": 45.9, "formation_energy_eV_per_formula_unit": {"HSE06": -1.55, "r²SCAN+rVV10": -1.06, "rev-vdW-DF2": -0.88}}, "formation_energy_when_neutral_eV": {"caution": "Some of these results are doubtful; see the notes after them.", "from fcc Ca and fcc Pt": {"HSE06": -0.47, "r²SCAN+rVV10": -1.35, "rev-vdW-DF2": -1.39}, "on the two limits": "They are lower bounds, since a guest's own compounds with the host's elements may form first, which can raise them by several eV.", "Pt-rich, with Ca from fcc Ca": {"HSE06": -0.47, "r²SCAN+rVV10": -1.35, "rev-vdW-DF2": -1.39}, "Se-rich, with Ca from fcc Ca": {"HSE06": -2.02, "r²SCAN+rVV10": -2.42, "rev-vdW-DF2": -2.27}, "notes_on_the_results": {"caution": ["The defect overlaps its images, so this value depends on the cell's size. In r²SCAN+rVV10 it moves by +0.17 eV from Γ to the zone's boundary."]}}, "charge_with_the_Fermi_level_at_mid_gap": {"HSE06": "0 or -1", "screened hybrid": "0", "r²SCAN+rVV10": "0", "rev-vdW-DF2": "0"}, "charges_stable_within_the_gap": {"HSE06": [0, -1, -2], "screened hybrid": [1, 0, -1, -2]}, "charge_transition_levels": [{"transition": "(+1/0)", "from_the_vacuum_eV": {"HSE06": -6.18, "screened hybrid": -6.12, "r²SCAN+rVV10": -6.0, "rev-vdW-DF2": -5.9, "r²SCAN+rVV10 with spin–orbit coupling": -5.9}, "above_the_valence_band_eV": {"HSE06": -0.05, "screened hybrid": 0.32, "r²SCAN+rVV10": -0.05, "rev-vdW-DF2": -0.04, "r²SCAN+rVV10 with spin–orbit coupling": -0.15}, "below_the_conduction_band_eV": {"HSE06": 2.03, "screened hybrid": 2.15, "r²SCAN+rVV10": 1.62, "rev-vdW-DF2": 1.34, "r²SCAN+rVV10 with spin–orbit coupling": 1.55}}, {"transition": "(0/-1)", "from_the_vacuum_eV": {"HSE06": -5.15, "screened hybrid": -5.08, "r²SCAN+rVV10": -4.98, "rev-vdW-DF2": -4.95, "r²SCAN+rVV10 with spin–orbit coupling": -5.0}, "above_the_valence_band_eV": {"HSE06": 0.98, "screened hybrid": 1.36, "r²SCAN+rVV10": 0.97, "rev-vdW-DF2": 0.91, "r²SCAN+rVV10 with spin–orbit coupling": 0.75}, "below_the_conduction_band_eV": {"HSE06": 1.0, "screened hybrid": 1.12, "r²SCAN+rVV10": 0.61, "rev-vdW-DF2": 0.39, "r²SCAN+rVV10 with spin–orbit coupling": 0.64}}, {"transition": "(-1/-2)", "from_the_vacuum_eV": {"HSE06": -4.35, "screened hybrid": -4.25, "r²SCAN+rVV10": -4.14, "rev-vdW-DF2": -4.1, "r²SCAN+rVV10 with spin–orbit coupling": -4.07}, "above_the_valence_band_eV": {"HSE06": 1.79, "screened hybrid": 2.19, "r²SCAN+rVV10": 1.81, "rev-vdW-DF2": 1.76, "r²SCAN+rVV10 with spin–orbit coupling": 1.68}, "below_the_conduction_band_eV": {"HSE06": 0.19, "screened hybrid": 0.29, "r²SCAN+rVV10": -0.24, "rev-vdW-DF2": -0.46, "r²SCAN+rVV10 with spin–orbit coupling": -0.29}}], "agreement_of_the_methods": "HSE06, r²SCAN+rVV10 and rev-vdW-DF2 agree on the sign of the formation energy from the elements, and span 0.92 eV, or 66% of the largest. HSE06, screened hybrid, r²SCAN+rVV10 and rev-vdW-DF2 agree on its charge at mid-gap, though a level lies close to there. From the vacuum, the 4 functionals' (+1/0) levels span 0.28 eV, or 14% of HSE06's gap. From the vacuum, the 4 functionals' (0/-1) levels span 0.20 eV, or 10% of HSE06's gap. From the vacuum, the 4 functionals' (-1/-2) levels span 0.25 eV, or 13% of HSE06's gap.", "states": [{"charge": 1, "method": "HSE06", "net_spin_μB": 1, "structure": "One Ca lies on a site of Pt, with 6 Se at 2.88 (×4) and 2.90 (×2) Å and 6 Pt at 3.67 (×4) and 3.72 (×2) Å.", "largest_moments_μB": ["Se 0.17", "Se 0.17", "Se 0.16", "Se 0.15"], "Bader_charges_e": ["Ca +1.44"], "one_electron_levels_in_the_gap_eV": {"HSE06": ["0.12: up, filled, 86% on Se, 13% on Pt", "0.41: up, empty, 83% on Se, 15% on Pt", "0.48: down, empty, 83% on Se, 15% on Pt", "0.61: down, empty, 82% on Se, 15% on Pt"], "r²SCAN+rVV10 with spin–orbit coupling": ["0.05: filled", "0.19 (×2): empty", "0.32: empty"]}, "charge_correction_eV": 0.69, "nearest_atoms": ["Ca 0.00 0.00 0.01", "Se -2.12 1.24 -1.50", "Se 0.02 -2.46 -1.50", "Se 2.13 -1.24 1.51", "Se -0.01 2.47 1.51", "Se 2.14 1.23 -1.51", "Se -2.14 -1.23 1.52", "Pt -1.83 -3.18 0.01", "Pt 1.83 3.19 -0.01", "Pt -3.68 0.01 0.02", "Pt 3.68 -0.01 -0.01", "Pt -1.86 3.22 0.01", "Pt 1.86 -3.22 0.00"]}, {"charge": 0, "method": "HSE06", "net_spin_μB": 2, "structure": "One Ca lies on a site of Pt, with 6 Se at 2.88 Å and 6 Pt at 3.70 (×5) and 3.71 Å.", "largest_moments_μB": ["Se 0.21", "Se 0.21", "Se 0.21", "Se 0.21", "Se 0.21", "Se 0.21"], "Bader_charges_e": ["Ca +1.44"], "one_electron_levels_in_the_gap_eV": {"HSE06": ["0.18 (×2): up, filled, 85% on Se, 13% on Pt", "0.75 (×2): down, empty, 82% on Se, 16% on Pt"], "r²SCAN+rVV10 with spin–orbit coupling": ["0.21 (×2): filled", "0.37 (×2): empty"]}, "nearest_atoms": ["Ca 0.00 0.00 0.00", "Se 0.00 -2.45 -1.50", "Se 0.00 2.45 1.50", "Se 2.13 1.22 -1.50", "Se 2.13 -1.23 1.50", "Se -2.12 -1.23 1.50", "Se -2.12 1.22 -1.50", "Pt -1.85 3.20 0.00", "Pt -3.70 0.00 0.00", "Pt 1.85 3.20 0.00", "Pt 1.85 -3.21 0.00", "Pt 3.70 0.00 0.00", "Pt -1.85 -3.21 0.00"], "next_states_found": [{"higher_by_eV": {"HSE06": 0.08}, "net_spin_μB": 0, "structure": "One Ca lies on a site of Pt, with 6 Se at 2.88 Å and 6 Pt at 3.70 (×4) and 3.71 (×2) Å. Its moments are opposed (a broken-symmetry state), so this isn't a true gap between multiplets."}]}, {"charge": -1, "method": "HSE06", "net_spin_μB": 1, "structure": "One Ca lies on a site of Pt, with 6 Se at 2.86 (×5) and 2.88 Å and 4 Pt at 3.69 (×2) and 3.71 (×2) Å.", "largest_moments_μB": ["Se 0.18", "Se 0.18", "Se 0.10", "Se 0.10"], "Bader_charges_e": ["Ca +1.46"], "one_electron_levels_in_the_gap_eV": {"HSE06": ["0.34: up, filled, 84% on Se, 14% on Pt", "0.46: up, filled, 83% on Se, 14% on Pt", "0.55: down, filled, 83% on Se, 15% on Pt", "0.85: down, empty, 82% on Se, 16% on Pt"], "r²SCAN+rVV10 with spin–orbit coupling": ["0.30: filled", "0.44 (×2): filled", "0.59: empty"]}, "charge_correction_eV": 0.78, "nearest_atoms": ["Ca 0.00 0.00 0.00", "Se -0.01 -2.45 -1.48", "Se 0.02 2.45 1.48", "Se 2.11 1.24 -1.49", "Se -2.10 -1.24 1.49", "Se 2.12 -1.23 1.51", "Se -2.11 1.23 -1.51", "Pt -3.68 -0.01 -0.02", "Pt 3.69 0.01 0.01", "Pt -1.84 3.22 -0.03", "Pt 1.85 -3.22 0.02", "Pt -1.87 -3.25 0.01", "Pt 1.88 3.25 -0.01"]}, {"charge": -2, "method": "HSE06", "net_spin_μB": 0, "structure": "One Ca lies on a site of Pt, with 6 Se at 2.86 Å and 6 Pt at 3.73 Å.", "Bader_charges_e": ["Ca +1.47"], "one_electron_levels_in_the_gap_eV": {"HSE06": ["0.04: filled, 89% on Se, 9% on Pt", "0.65 (×2): filled, 83% on Se, 15% on Pt"], "r²SCAN+rVV10 with spin–orbit coupling": ["0.55 (×2): filled", "0.69 (×2): filled"]}, "charge_correction_eV": 3.09, "nearest_atoms": ["Ca 0.00 0.00 0.00", "Se 0.00 2.45 1.48", "Se 2.12 -1.22 1.48", "Se -2.12 -1.22 1.48", "Se -2.12 1.23 -1.48", "Se 2.12 1.22 -1.48", "Se 0.00 -2.44 -1.48", "Pt 1.87 -3.23 0.00", "Pt -1.87 -3.23 0.00", "Pt 1.87 3.24 0.00", "Pt -1.87 3.24 0.00", "Pt 3.73 0.00 0.00", "Pt -3.73 0.00 0.00"]}], "run_times": ["r²SCAN+rVV10 single point in our DFT code (36 atoms): 16 s on 4 vCPUs (AMD EPYC).", "r²SCAN+rVV10 rough relaxations of the search, up to eight in turn, in our DFT code, 13 runs (36 atoms): 43 to 938 s each on 4 vCPUs (AMD EPYC 9755).", "relaxations with a learned potential, and not DFT (36 atoms): 4 s on one shared H100.", "r²SCAN+rVV10 single point in our DFT code, 7 runs (75 atoms): 33 to 175 s each on 16 vCPUs (AMD EPYC, AMD EPYC 9755).", "r²SCAN+rVV10 relaxation in our DFT code, 6 runs (75 atoms): 111 to 276 s each on 16 vCPUs (AMD EPYC 9755).", "HSE06 single point in our DFT code (75 atoms): 15 s on one H200.", "HSE06 relaxation in our DFT code, 9 runs (75 atoms): 12 to 30 s each on one H100.", "HSE06 search for a lower electronic state in our DFT code, 5 runs (75 atoms): 29 to 51 s each on one H100.", "r²SCAN+rVV10 search for a lower electronic state in our DFT code, 6 runs (75 atoms): 322 to 1,721 s each on 16 vCPUs (AMD EPYC 9755).", "screened hybrid single point in our DFT code (75 atoms): 23 s on one H200.", "screened hybrid single point with a search for a lower electronic state in our DFT code, 5 runs (75 atoms): 47 to 107 s each on one H100.", "rev-vdW-DF2 single point in our DFT code (75 atoms): 21 s on 16 vCPUs (AMD EPYC).", "rev-vdW-DF2 relaxation with a search for a lower electronic state in our DFT code, 5 runs (75 atoms): 94 to 275 s each on 16 vCPUs (AMD EPYC 9755).", "r²SCAN+rVV10 spin–orbit single point in our DFT code (75 atoms): 12 s on one H100.", "r²SCAN+rVV10 spin–orbit single point with a search for a lower electronic state in our DFT code, 5 runs (75 atoms): 19 to 102 s each on one H100."]}